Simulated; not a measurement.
{"formula": "Ag2GaSnTe4", "space_group": "Fmm2", "property": "Bader charges", "method": {"name": "r²SCAN+rVV10, with Bader's analysis of the density", "program": "our DFT code", "known_error": "In our tests on over 100 crystals, our DFT code's and VASP's mean charges of an element differed by 0.01 e in the median, and by about 0.3 e at most, in perchlorates, where our DFT code's match a calculation with all the electrons."}, "notes": ["A Bader charge is not an oxidation state: in a salt it's usually smaller, and in an alloy it also counts how the atoms share the space.", "Our own script averages the atoms' charges, and gives any maximum of the density on a bond between two like atoms of a non-metal or metalloid to those atoms.", "Electrons between the atoms, as in an electride, count as an atom's unless the density has a maximum there.", "The values leave out spin–orbit coupling."], "values": {"mean_charges_e": {"Ag": 0.13, "Ga": 0.68, "Sn": 0.73, "Te": -0.42}, "mean_basin_volumes_Å3": {"Ag": 25.2, "Ga": 18.5, "Sn": 29.9, "Te": 40.1}}, "structure": {"cell": {"a": 8.766, "b": 9.459, "c": 12.51}, "sites": [["Ag", "8b", 0.25, 0.25, 0], ["Ga", "4a", 0, 0, 0.242], ["Sn", "4a", 0, 0, 0.7579], ["Te", "8c", 0, 0.2236, 0.3656], ["Te", "8d", 0.2395, 0, 0.1133]], "relaxed_in": "r²SCAN+rVV10", "starting_structure": "a calculated one from the Alexandria database"}, "ground_state": {"method": "r²SCAN+rVV10", "program": "our DFT code", "energy_above_hull_meV_per_atom": 85, "magnetic_order": "none"}, "run_times": {"this_property": ["Our DFT code, r²SCAN+rVV10 single point with Bader charges (8 atoms, 400 k-points): 23 s on 16 vCPUs (AMD EPYC)."]}}